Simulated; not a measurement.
{"series": "addition to dangling bonds, as the site changes (reaction: SiH₂(g) → SiH₂*; crystal: Si; face: (001)-2×1 with rebonded SB steps; cover of the other sites: H)", "what_changes": "the site", "about": "These values are gathered from the members' own records, and the series may have further members that aren't given here. A pair of members is compared in the methods that have both. The methods disagree on it if two put it in opposite orders, each by more than any stated margin, and it's otherwise too close to tell if one is within that margin. Signs are counted likewise. A percentage is null where the mean size is within the margin. Agreement between methods doesn't show that they're right.", "quantities": [{"quantity": "the largest rise on the whole way from the reactants to the products, any desorption included, in eV", "methods_and_checks": [{"for": ["at the two atoms of the upper terrace's last dimer (bare Si and bare Si)"], "about": "Plane-wave PAW DFT on slabs in the DFT code, with no zero-point terms. A learned potential proposed the structures, r²SCAN+rVV10 converged them, and any other method is a single point on those. This sort of step missed our check against measurements. Against the measured activation energy of acetylene's sticking on Si(001), with zero-point terms added and the lowest of our mechanisms, r²SCAN+rVV10 was 0.50 eV too low (311% of its size). On the same structures the error was 0.48 eV (302%) in HSE06-D3(BJ), 0.41 eV (255%) in rev-vdW-DF2, 0.01 eV (6%) in RPBE. An apparent activation energy of sticking is only a rough measure of the saddle's energy from the gas. RPBE has no dispersion term, so can put a state that dispersion binds, as it does a large adsorbed molecule, far too high. The methods' agreement is therefore also counted without it. A value “on a cluster” is a hybrid's on the slab, corrected to the named method on a cluster that is cut from it, and so isn't independent of that hybrid's."}, {"for": ["at two neighbouring rebonded atoms at a step's foot (bare Si and bare Si)"], "about": "Plane-wave PAW DFT on slabs in the DFT code, with no zero-point terms. A learned potential proposed the structures, r²SCAN+rVV10 converged them, and any other method is a single point on those. This sort of step missed our check against measurements. Against the measured activation energy of acetylene's sticking on Si(001), with zero-point terms added and the lowest of our mechanisms, r²SCAN+rVV10 was 0.50 eV too low (311% of its size). On the same structures the error was 0.48 eV (302%) in HSE06-D3(BJ), 0.41 eV (255%) in rev-vdW-DF2, 0.01 eV (6%) in RPBE. An apparent activation energy of sticking is only a rough measure of the saddle's energy from the gas. RPBE has no dispersion term, so can put a state that dispersion binds, as it does a large adsorbed molecule, far too high. The methods' agreement is therefore also counted without it."}], "members": [{"member": "at the two atoms of the upper terrace's last dimer (bare Si and bare Si)", "note": "No saddle was found. Its own record lists a doubt.", "r²SCAN+rVV10": 0.0}, {"member": "at two neighbouring rebonded atoms at a step's foot (bare Si and bare Si)", "note": "No saddle was found. Its own record lists a doubt.", "r²SCAN+rVV10": 0.0}]}, {"quantity": "the reaction energy, in eV", "methods_and_checks": [{"for": ["at the two atoms of the upper terrace's last dimer (bare Si and bare Si)"], "about": "Plane-wave PAW DFT on slabs in the DFT code, with no zero-point terms. A learned potential proposed the structures, r²SCAN+rVV10 converged them, and any other method is a single point on those. This sort of step missed our check against measurements. Against the measured activation energy of acetylene's sticking on Si(001), with zero-point terms added and the lowest of our mechanisms, r²SCAN+rVV10 was 0.50 eV too low (311% of its size). On the same structures the error was 0.48 eV (302%) in HSE06-D3(BJ), 0.41 eV (255%) in rev-vdW-DF2, 0.01 eV (6%) in RPBE. An apparent activation energy of sticking is only a rough measure of the saddle's energy from the gas. RPBE has no dispersion term, so can put a state that dispersion binds, as it does a large adsorbed molecule, far too high. The methods' agreement is therefore also counted without it. A value “on a cluster” is a hybrid's on the slab, corrected to the named method on a cluster that is cut from it, and so isn't independent of that hybrid's."}, {"for": ["at two neighbouring rebonded atoms at a step's foot (bare Si and bare Si)"], "about": "Plane-wave PAW DFT on slabs in the DFT code, with no zero-point terms. A learned potential proposed the structures, r²SCAN+rVV10 converged them, and any other method is a single point on those. This sort of step missed our check against measurements. Against the measured activation energy of acetylene's sticking on Si(001), with zero-point terms added and the lowest of our mechanisms, r²SCAN+rVV10 was 0.50 eV too low (311% of its size). On the same structures the error was 0.48 eV (302%) in HSE06-D3(BJ), 0.41 eV (255%) in rev-vdW-DF2, 0.01 eV (6%) in RPBE. An apparent activation energy of sticking is only a rough measure of the saddle's energy from the gas. RPBE has no dispersion term, so can put a state that dispersion binds, as it does a large adsorbed molecule, far too high. The methods' agreement is therefore also counted without it."}], "members": [{"member": "at the two atoms of the upper terrace's last dimer (bare Si and bare Si)", "note": "Its own record lists a doubt.", "r²SCAN+rVV10": -3.82, "CCSD(T) on a cluster": -3.44, "HSE06-D3(BJ)": -3.78, "rev-vdW-DF2": -3.43, "RPBE": -3.21, "ωB97M-V on a cluster": -3.5}, {"member": "at two neighbouring rebonded atoms at a step's foot (bare Si and bare Si)", "note": "Its own record lists a doubt.", "r²SCAN+rVV10": -4.07, "HSE06-D3(BJ)": -4.12, "rev-vdW-DF2": -3.91, "RPBE": -3.57, "ωB97M-V": -4.0}], "agreement": {"margin": 0.03, "all methods but CCSD(T) on a cluster and RPBE and ωB97M-V on a cluster": {"on_each_member's_sign": {"agree": 2, "disagree": 0}, "on_each_pair's_order": {"agree": 1, "disagree": 0}}, "all methods": {"on_each_member's_sign": {"agree": 2, "disagree": 0}, "on_each_pair's_order": {"agree": 1, "disagree": 0}}, "HSE06-D3(BJ) against r²SCAN+rVV10": {"on_each_member's_sign": {"agree": 2, "disagree": 0}, "on_each_pair's_order": {"agree": 1, "disagree": 0}, "mean_difference": -0.005, "mean_absolute_difference_as_percent_of_the_mean_size": 1.1, "mean_absolute_difference_in_changes_between_members_as_percent_of_their_mean_size": 36.0}, "rev-vdW-DF2 against r²SCAN+rVV10": {"on_each_member's_sign": {"agree": 2, "disagree": 0}, "on_each_pair's_order": {"agree": 1, "disagree": 0}, "mean_difference": 0.275, "mean_absolute_difference_as_percent_of_the_mean_size": 7.0, "mean_absolute_difference_in_changes_between_members_as_percent_of_their_mean_size": 92.0}, "RPBE against r²SCAN+rVV10": {"on_each_member's_sign": {"agree": 2, "disagree": 0}, "on_each_pair's_order": {"agree": 1, "disagree": 0}, "mean_difference": 0.555, "mean_absolute_difference_as_percent_of_the_mean_size": 14.1, "mean_absolute_difference_in_changes_between_members_as_percent_of_their_mean_size": 44.0}}}]}